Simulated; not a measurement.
{"series": "Single impacts of H on bare Si₀.₅Ge₀.₅(100), with buckled dimers (p(2×2)), along the normal, aimed at point 1 of an evenly scattered sequence", "what_changes": "the impact's energy", "about": "These values are gathered from the members' own records, and the series may have further members that aren't given here. A pair of members is compared in the methods that have both. The methods disagree on it if two put it in opposite orders, each by more than any stated margin, and it's otherwise too close to tell if one is within that margin. Signs are counted likewise. A percentage is null where the mean size is within the margin. Agreement between methods doesn't show that they're right.", "quantities": [{"quantity": "the greatest kinetic energy of any of the slab's atoms, in eV", "methods_and_checks": ["Each value is from one trajectory of a neutral atom into a slab at rest, by Born–Oppenheimer dynamics in VASP in the functional that is named. It hasn't been checked against measurements."], "members": [{"member": "5 eV", "note": "Its own record lists a doubt.", "r²SCAN": 0.22}, {"member": "25 eV", "note": "Its own record lists a doubt.", "r²SCAN": 0.26}]}, {"quantity": "the potential energy at the step with the greatest force on the projectile, in eV", "methods_and_checks": ["Single points in VASP on structures from one r²SCAN trajectory for each member, counted from the slab at rest and the projectile far away. All the methods share those structures, and what an impact leaves is partly chance, so their agreement doesn't make a jump between members a trend. No such energy has been checked against a measurement."], "members": [{"member": "5 eV", "note": "Its own record lists a doubt.", "r²SCAN": 2.45, "r²SCAN+rVV10": 2.43, "PBEsol": 2.38, "RPBE": 2.7, "HSE06": 2.58}, {"member": "25 eV", "note": "Its own record lists a doubt.", "r²SCAN": 7.13, "r²SCAN+rVV10": 7.11, "PBEsol": 7.01, "RPBE": 7.38}], "agreement": {"margin": 0.2, "all methods": {"on_each_member's_sign": {"agree": 2, "disagree": 0}, "on_each_pair's_order": {"agree": 1, "disagree": 0}}, "r²SCAN+rVV10 against r²SCAN": {"on_each_member's_sign": {"agree": 2, "disagree": 0}, "on_each_pair's_order": {"agree": 1, "disagree": 0}, "mean_difference": -0.02, "mean_absolute_difference_as_percent_of_the_mean_size": 0.4, "mean_absolute_difference_in_changes_between_members_as_percent_of_their_mean_size": 0.0}, "PBEsol against r²SCAN": {"on_each_member's_sign": {"agree": 2, "disagree": 0}, "on_each_pair's_order": {"agree": 1, "disagree": 0}, "mean_difference": -0.095, "mean_absolute_difference_as_percent_of_the_mean_size": 2.0, "mean_absolute_difference_in_changes_between_members_as_percent_of_their_mean_size": 1.1}, "RPBE against r²SCAN": {"on_each_member's_sign": {"agree": 2, "disagree": 0}, "on_each_pair's_order": {"agree": 1, "disagree": 0}, "mean_difference": 0.25, "mean_absolute_difference_as_percent_of_the_mean_size": 5.2, "mean_absolute_difference_in_changes_between_members_as_percent_of_their_mean_size": 0.0}}}]}